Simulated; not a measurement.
{"formula": "Nb2AuN", "space_group": "Cmcm", "property": "Mössbauer parameters", "of": {"nucleus": "197Au"}, "method": {"name": "r²SCAN", "program": "dft", "known_error": "Those of linear gold(I) were 11 to 38% too small, and those of square-planar gold(III) up to 1.9 mm/s off, most of all where the measured one is near zero."}, "notes": ["Spin–orbit coupling is left out, which can move the gradients at and beside Au. In our tests it moved some heavy elements' by next to nothing, and Bi's in Bi₂Se₃ by over half.", "The line was fitted to shifts from −1.47 to +2.45 mm/s, so one outside that range may be further off."], "structure": {"cell": {"a": 3.031, "b": 17.071, "c": 4.425}, "sites": [["Nb", "4c", 0, 0.1128, 0.25], ["Nb", "4c", 0, 0.2924, 0.25], ["Au", "4c", 0, 0.4547, 0.25], ["N", "4c", 0, 0.7008, 0.25]], "relaxed_in": "r²SCAN", "starting_structure": "a calculated one from the Alexandria database"}, "values": {"sites": {"Au": {"isomer_shift_mm_per_s": null, "quadrupole_splitting_mm_per_s": 2.6, "Vzz_1e21_V_per_m2": 24.1, "asymmetry": 0.34, "Vzz_axis": "along a"}}}, "ground_state": {"method": "r²SCAN", "program": "dft", "energy_above_hull_meV_per_atom": 59, "magnetic_order": "none"}, "notes_on_the_results": {"notes": ["The parameters are for atoms at rest. Velocities are for the γ ray of 77.3 keV. The splitting has the sign of eQVzz, for the ground level's tabulated quadrupole moment Q of +547 mb (Stone, IAEA, INDC(NDS)-0833, 2021).", "At Au the isomer shift comes out as +3.99 mm/s.", "By Löwdin's projections in the DFT code, Au's d orbitals hold 9.54 electrons, and dxy + dx²−y² − (dxz + dyz)/2 − dz² is −0.10, with z along the axis of Vzz. These counts move charge from anions to cations, so they compare only between sites with like neighbours, and to about 0.03 electron. A positive imbalance makes Vzz more positive, but uneven p orbitals, which aren't counted, often outweigh it.", "The isomer shift is against a source in Pt, from the density at the nucleus by a straight line that is fitted to the measured shifts of 12 sites. It misses those by nearly a fifth of their range, so the shift isn't given as a value."]}, "run_times": {"this_property": ["r²SCAN single point with electric field gradients (8 atoms, 3,600 k-points): 2.2 min on 4 vCPUs (Intel Xeon).", "r²SCAN single point with electric field gradients on a coarser k-mesh as a check (8 atoms, 1,800 k-points): 22 s on 4 vCPUs (Intel Xeon).", "r²SCAN single point (8 atoms, 972 k-points): 43 s on 4 vCPUs (Intel Xeon).", "Together these used 13 vCPU-minutes."]}}